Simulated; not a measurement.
{"defect": "interstitial H", "place": "0.1 Å into the Si from interface 1, the upper (001) face of Si under Al₂O₃", "stack": "Al₂O₃ on Si(001)", "series": ["interstitial H in a stack of Al₂O₃ on Si(001), by its depth at interface 1, the upper (001) face of Si under Al₂O₃"], "model": "The clean cell has 255 atoms and is 10.9 × 10.9 Å in the plane. It repeats 17 Å of Si and 15 Å of amorphous Al₂O₃, with no vacuum. The cell is a periodic stack of 17 Å of Si(001), at its own r²SCAN lattice in the plane, and 15 Å of amorphous Al₂O₃, of about 3.2 g/cm³. The channel's two faces have 24 Si–O and 4 Si–H bonds, and 2 Si–Si between their own atoms. The film has just enough oxygen to close every shell. The learned potentials NEP89 and PET-MAD melted the film and cooled it over about 110 ps, with restraints that kept the faces' chosen bonds, the layers and a small dipole, and kept it from crystallising. It was chosen from several such quenches for a clean gap and a weak field in the channel, in r²SCAN. r²SCAN made and undid 12 defects in it, to let it settle, and relaxed its atoms and its period. A real interface has many local structures, and this is only one model. The disorder of so small a cell leaves a built-in field of about 0.7 V/nm in the film, in HSE06, which shifts its levels with depth.", "method": "Plane-wave PAW DFT in our DFT code, with waves that fade out about a cutoff of 510 eV and end at 561, the one k-point (¼, ¼, ¼) and 0.01 eV of Gaussian smearing. The meta-GGA r²SCAN and the screened hybrid HSE06 each relaxed all the atoms, at a fixed lattice. The learned potential PET-MAD, which knows no charge, relaxed 76 starts near this site and proposed 32 forms. Rough neutral single points, and then the relaxed states' orbitals, suggested which charges could be stable with the Fermi level between about -1.6 and 2.7 eV on HSE06's scale below. No charge past ±4 was tried, nor past ±2 in a cell that differs from the clean one only by an O atom or an added H. r²SCAN relaxed the likeliest forms, and some that were built by rule, with the charge +1, 0 or −1. In each charge that it held, it also relaxed any new form among the lowest two that another learned potential found from those forms and 32 or more distortions. That search had two rounds, whose starts and forms are counted together, repeats included. The second had more and other distortions, and handed up to twice as many forms to r²SCAN. HSE06 relaxed the lowest of them and further starts, with the charge +1, 0 or −1. Each charge's lowest state was then solved again, in every functional, with a free spin and a search for lower electronic states. A charge counts only if it stays at the defect. Its periodic images are removed by this study's own solution of Komsa and Pasquarello's model, with a Gaussian charge and a fitted dipole between layers of calculated permittivity, lined up at the far atoms. As a check, HSE06 relaxed each state again in a cell of twice the area, without that search. A layer's band edges are calculated apart, in the same functional on a k-mesh, and lined up by the potential at its inner atoms. They are the bulk material's, and lack a thin layer's confinement, though a monolayer's are those of the lone sheet. A crystal's have r²SCAN's shift from spin–orbit coupling, which nothing else has, and a glass's lie in the tails of its bands. No energy has vibrations or temperature.", "known_errors": "Against 10 measured levels of dangling bonds at Si and SiC under SiO₂, HSE06 was 0.58 eV off on average (28% of the gap). That failed our check, as it did no better between like cases than predicting no change. On Si its +1/0 levels were on average 0.31 eV too low (28%), and its 0/−1 levels 0.13 eV too high (12%). On SiC those of a C adatom over a second-layer C, which may not be the measured centre, were 2.01 eV too high (62%). Against 46 measured levels of main-group defects in bulk crystals, placed in the middle of such stacks' channels, HSE06 gave a value for 43, and was 0.13 eV off on average (7% of the gap). That missed our marks, but beat predicting no change between like cases. Against 24 measured levels of transition metals placed likewise, HSE06 was 0.18 eV off on average (13% of the gap). That passed our check. Against 9 measured levels in insulators, which are less surely assigned, HSE06 gave a value for 7, and was 0.54 eV off on average (8% of the insulator's calculated gap), mostly too low. That missed our marks, but beat predicting no change between like cases. Against 36 measured valence offsets at insulators, HSE06 was 0.73 eV off on average (36% of their size), mostly too low. That missed our marks, but beat predicting no change between like cases. HSE06's isotropic hyperfine couplings were a median of 22% from 9 measured ones. That missed our marks, but beat predicting no change between like cases. This stack's HSE06 barrier for holes from Si into amorphous Al₂O₃, as a mean over its interfaces, is 0.44 eV (14%) under the median of 4 laboratories' measurements, which span 0.8 eV. This stack's HSE06 barrier for electrons from the valence edge of Si into amorphous Al₂O₃, as a mean over its interfaces, is 0.74 eV (22%) under the median of 2 laboratories' measurements. A 4×4 k-mesh moved r²SCAN's formation energies of seven defects by up to 0.03 eV (about 1%) in a stack on Si that is 12 Å wide, and a Si vacancy's by 0.18 eV (about 5%) in one of 11 Å. The search for forms had one round unless the method says two, and it can miss a lower one, above all in a glass. After one round, a harder search put some charge over 0.1 eV lower in r²SCAN in 18 of 70 random defects, by 0.55 eV on average (19% of those formation energies) and up to 1.3. After two, a third round did so in 8 of 50 others, by 0.47 eV on average (23% of those formation energies) and up to 1.0. A state with fewer than two unpaired electrons had our DFT code's light search for lower electronic states, and its standard one lowered none of 180 such states. In 139 defects, VASP's r²SCAN levels on the same structures differed by 0.02 eV on average (0.8% of the first layer's HSE06 gap).", "notes": ["In charge +1 the atoms ended in different forms in HSE06 and r²SCAN, so part of their difference is one of structure."], "conventions": "Edges, levels and orbitals count from each functional's own valence edge of Si, where that layer comes nearest to the defect. A formation energy has the Fermi level there, and exchanges atoms with H₂ molecules. Atoms keep their numbers in the clean stack. The near atoms' places count from the defect's centre, with z across the layers. Each is at its periodic image nearest that, so a bond may cross the cell's edge. An IAO charge is an atom's charge in our DFT code's intrinsic atomic orbitals. A distortion includes any shift of whole layers against each other, which so small a cell can exaggerate.", "band_edges_eV": {"HSE06": {"Si": {"valence": 0.0, "conduction": 1.13}, "amorphous Al₂O₃": {"valence": -2.18, "conduction": 3.25}}, "HISS": {"Si": {"valence": 0.0, "conduction": 1.41}, "amorphous Al₂O₃": {"valence": -2.62, "conduction": 3.89}}, "TASK": {"Si": {"valence": 0.0, "conduction": 1.0}, "amorphous Al₂O₃": {"valence": -1.85, "conduction": 4.27}}, "r²SCAN": {"Si": {"valence": 0.0, "conduction": 0.76}, "amorphous Al₂O₃": {"valence": -1.59, "conduction": 2.78}}, "G₀W₀ from HSE06, in the bulk crystal, on HSE06's scale, with no like correction to the defect's levels": {"known_error": "G₀W₀'s edges aren't shown to be better than the hybrids'. It has no vertex terms or vibrations, its gap of Si is 1.41 eV, or 26% over the 1.12 measured at room temperature, and a start from r²SCAN made seven crystals' gaps 6 to 15% narrower.", "Si": {"valence": -0.55, "conduction": 0.86}}}, "lowest held charges as the Fermi level rises through the gap of Si": {"HSE06": ["+1", "0", "−1"], "HISS": ["+1", "0", "−1"], "TASK": ["+1", "0", "−1"], "r²SCAN": ["+1", "0", "−1"]}, "charge_transition_levels": [{"charges": "+1/0", "eV": {"HSE06": 0.61, "HISS": 0.65, "TASK": 0.23, "r²SCAN": 0.31}, "against Si": {"in the gap": ["HSE06", "HISS", "TASK", "r²SCAN"]}, "in_HSE06": {"both_charges_can_be_the_lowest": true, "mass_weighted_distortion_angstrom_root_u": 7.5, "note": "The two charges differ in their bonds, so the distortion and any relaxation energy include that rebonding, which may have a barrier.", "from the edges of Si, eV": {"over_valence": 0.61, "under_conduction": 0.51}, "from the edges of amorphous Al₂O₃, eV": {"over_valence": 2.8, "under_conduction": 2.64}, "at the fixed atoms of charge 0": {"vertical_level_eV": 0.21, "relaxation_energy_eV": 0.4}, "eV in a cell of twice the area": 0.67}}, {"charges": "0/−1", "eV": {"HSE06": 0.64, "HISS": 0.95, "TASK": 0.45, "r²SCAN": 0.43}, "against Si": {"in the gap": ["HSE06", "HISS", "TASK", "r²SCAN"]}, "in_HSE06": {"both_charges_can_be_the_lowest": true, "that without the shift of the whole Si against the rest": 5.7, "note": "The two charges differ in their bonds, so the distortion and any relaxation energy include that rebonding, which may have a barrier.", "from the edges of Si, eV": {"over_valence": 0.64, "under_conduction": 0.49}, "from the edges of amorphous Al₂O₃, eV": {"over_valence": 2.82, "under_conduction": 2.62}, "at the fixed atoms of charge 0": {"vertical_level_eV": 1.35, "relaxation_energy_eV": 0.71}, "eV in a cell of twice the area": 0.57}}], "U = E(q+1) + E(q−1) − 2E(q), in eV, by q": {"0": {"HSE06": 0.03, "HISS": 0.3, "TASK": 0.22, "r²SCAN": 0.11}}, "charge_states": [{"charge": "+1", "formation_energy_eV": {"HSE06": 0.22, "HISS": 0.1, "r²SCAN": 0.43}, "in_HSE06": {"net_spin_moment_mu_B": 0, "atoms": [{"atom": "H256", "bonds_angstrom": {"O111": 0.979}, "iao_charge": 0.42}], "new_bonds_angstrom": {"O111–H256": 0.98, "Al137–O216": 1.99}, "largest_move_of_a_host_atom_angstrom": {"within 5 Å": 0.51, "beyond": 0.21}, "included_correction_for_periodic_images_eV": 0.06, "near_atoms_angstrom": {"Si101": [-0.07, 1.36, -0.12], "Si95": [1.11, -0.3, -1.5], "O112": [-0.53, 1.29, 1.49], "H256": [-1.1, -1.79, 0.56], "O111": [-1.99, -1.4, 0.56], "O107": [1.3, 2.3, 0.31], "Si104": [2.3, -1.88, -0.18], "Al202": [1.35, 1.83, 2.2], "O106": [1.14, -3.05, 0.07], "O225": [-0.36, -2.24, 2.33], "Si90": [-1.55, 2.38, -1.67], "O115": [2.83, -1.22, 1.18], "O234": [1.18, 0.22, 3.08], "Si87": [-0.12, -1.56, -3.12], "Al137": [-2.3, -1.38, 2.37], "Si100": [-3.01, -1.96, -0.73], "O235": [-1.42, -0.47, 3.57]}}, "change of HSE06's formation energy in a cell of twice the area, eV": 0.01, "higher_forms_without_the_electronic_search": {"r²SCAN": [{"eV_higher": 0.11, "net_spin_moment_mu_B": 0, "new_bonds_angstrom": {"O111–H256": 0.98, "Al137–O216": 2.07}}, {"eV_higher": 0.16, "net_spin_moment_mu_B": 0, "new_bonds_angstrom": {"O112–H256": 1.0, "O113–Al202": 2.12, "Al161–O233": 2.01, "O183–Al199": 1.85, "O201–Al250": 2.15}, "broken_bonds_angstrom": {"O112–Al199": 2.41, "O112–Al202": 2.95, "Al132–O201": 2.54, "Al161–O183": 2.32, "Al168–O196": 2.64, "O171–Al187": 2.67, "Al175–O251": 2.75, "O183–Al224": 2.34}}, {"eV_higher": 0.23, "net_spin_moment_mu_B": 0, "new_bonds_angstrom": {"Si91–H256": 1.57, "Si100–H256": 1.63}, "broken_bonds_angstrom": {"Si91–Si100": 2.92}}, {"eV_higher": 0.65, "net_spin_moment_mu_B": 0, "new_bonds_angstrom": {"Si90–H256": 1.66, "Si101–H256": 1.58}, "broken_bonds_angstrom": {"Si90–Si101": 3.14, "Al132–O186": 2.37}}, {"eV_higher": 0.91, "net_spin_moment_mu_B": 0, "new_bonds_angstrom": {"O112–H256": 0.97, "Al168–O186": 2.07}, "broken_bonds_angstrom": {"Si101–O112": 2.81, "Al132–O186": 2.53}}]}}, {"charge": "0", "formation_energy_eV": {"HSE06": 0.83, "HISS": 0.75, "r²SCAN": 0.74}, "in_HSE06": {"net_spin_moment_mu_B": 1, "atoms": [{"atom": "H256", "bonds_angstrom": {"Si101": 1.474}, "iao_charge": -0.12}, {"atom": "Si95", "bonds_angstrom": {"Si86": 2.315, "Si87": 2.332, "Si104": 2.369}, "bond_angles_degrees": [111.3, 111.3, 121.7], "iao_charge": -0.13, "iao_charge_in_the_clean_stack": -0.14}, {"atom": "Si101", "bonds_angstrom": {"H256": 1.474, "O112": 1.655, "O107": 1.714, "Si90": 2.376}, "bond_angles_degrees": [91.6, 104.6, 106.6, 112.7, 114.0, 124.2], "iao_charge": 1.08, "iao_charge_in_the_clean_stack": 1.0}, {"atom": "Al132", "bonds_angstrom": {"O236": 1.825, "O164": 1.853, "O178": 1.91, "O198": 1.929, "O201": 1.94}, "iao_charge": 1.3, "iao_charge_in_the_clean_stack": 1.29}, {"atom": "O186", "bonds_angstrom": {"Al212": 1.757, "Al174": 1.767, "Al168": 2.124}, "bond_angles_degrees": [88.1, 109.9, 161.9], "iao_charge": -0.9, "iao_charge_in_the_clean_stack": -0.9}], "new_bonds_angstrom": {"Si101–H256": 1.47}, "broken_bonds_angstrom": {"Si95–Si101": 3.22, "Al132–O186": 2.4}, "largest_move_of_a_host_atom_angstrom": {"within 5 Å": 0.49, "beyond": 0.26}, "hirshfeld_spins": {"Si95": 0.46, "Si101": 0.08}, "hyperfine_couplings_MHz": [{"atom": "Si95", "isotope": "Si-29", "isotropic": -170.4, "principal_values": [-300.8, -105.8, -104.6]}, {"atom": "Si101", "isotope": "Si-29", "isotropic": -150.4, "principal_values": [-159.7, -147.1, -144.5]}, {"atom": "Si80", "isotope": "Si-29", "isotropic": -40.7, "principal_values": [-50.3, -36.6, -35.1]}, {"atom": "H256", "isotope": "H-1", "isotropic": 29.2, "principal_values": [20.2, 23.7, 43.6]}], "localised_orbitals": [{"eV": 0.22, "spin": "up", "filling": 1.0, "share_on_the_near_atoms": 0.53, "largest_shares": {"Si95": 0.31, "H256": 0.06, "Si80": 0.05}}], "included_correction_for_periodic_images_eV": 0.0, "near_atoms_angstrom": {"H256": [0.0, 0.0, 0.0], "Si101": [-0.28, 1.44, 0.14], "Si95": [1.37, -0.45, -1.88], "O112": [-0.65, 1.65, 1.74], "O111": [-2.11, -1.28, 0.6], "O107": [1.24, 2.22, 0.34], "Si104": [2.38, -1.86, -0.26], "Al202": [1.31, 1.85, 2.27], "O234": [1.19, 0.18, 2.98], "O106": [1.22, -3.01, 0.03], "Si90": [-1.54, 2.36, -1.66], "O115": [2.87, -1.15, 1.1], "O225": [-0.3, -2.36, 2.47], "Al137": [-1.99, -1.68, 2.26], "Si100": [-2.96, -1.86, -0.62], "Si87": [-0.09, -1.65, -3.24], "O235": [-1.44, -0.5, 3.47], "Si86": [2.62, 1.07, -3.1], "Al174": [-3.03, 2.97, 4.87], "O164": [4.91, 1.86, 4.88], "O178": [-3.61, 1.98, 6.18], "O186": [-4.24, 4.24, 5.06], "Al212": [-3.51, -5.23, 5.79], "O236": [4.39, 4.08, 6.31], "O201": [5.0, 0.88, 7.07], "Al168": [4.82, 5.32, 4.95], "Al132": [-5.38, 2.65, 6.45], "O198": [-4.67, 2.95, 8.21]}}, "change of HSE06's formation energy in a cell of twice the area, eV": 0.07, "higher_forms_without_the_electronic_search": {"r²SCAN": [{"eV_higher": 0.32, "net_spin_moment_mu_B": 1, "new_bonds_angstrom": {"Si95–H256": 1.49, "Al168–O186": 2.08}, "broken_bonds_angstrom": {"Si95–Si101": 3.99, "Al132–O186": 2.5}}, {"eV_higher": 0.61, "net_spin_moment_mu_B": 1, "new_bonds_angstrom": {"O112–H256": 0.98, "Al168–O186": 2.06}, "broken_bonds_angstrom": {"Si101–O112": 2.81, "Al132–O186": 2.52}}, {"eV_higher": 0.81, "net_spin_moment_mu_B": 1, "new_bonds_angstrom": {"Si101–H256": 1.51}, "broken_bonds_angstrom": {"Si90–Si101": 3.29}}, {"eV_higher": 0.88, "net_spin_moment_mu_B": 1, "new_bonds_angstrom": {"Si101–O111": 1.82, "Si101–H256": 1.47}, "broken_bonds_angstrom": {"Si95–Si101": 3.4, "Si101–O107": 2.81, "Al132–O186": 2.43}}]}}, {"charge": "−1", "formation_energy_eV": {"HSE06": 1.47, "HISS": 1.7, "r²SCAN": 1.17}, "in_HSE06": {"net_spin_moment_mu_B": 0, "atoms": [{"atom": "H256", "bonds_angstrom": {"Si101": 1.502}, "iao_charge": -0.17}], "new_bonds_angstrom": {"Si101–H256": 1.5}, "largest_move_of_a_host_atom_angstrom": {"within 5 Å": 0.3, "beyond": 0.09}, "included_correction_for_periodic_images_eV": 0.05, "near_atoms_angstrom": {"Si101": [-0.31, 1.24, -0.14], "H256": [-1.55, 0.38, -0.2], "Si95": [1.08, -0.2, -1.52], "O112": [-0.44, 1.4, 1.6], "O107": [1.3, 2.25, 0.29], "O111": [-2.1, -1.54, 0.65], "Si104": [2.28, -1.81, -0.22], "Al202": [1.33, 1.83, 2.13], "O106": [1.17, -3.0, 0.04], "O115": [2.83, -1.19, 1.16], "O234": [1.25, 0.21, 3.12], "Si90": [-1.48, 2.51, -1.72], "O225": [-0.24, -2.39, 2.48], "Si87": [-0.13, -1.52, -3.11], "Al137": [-1.96, -1.77, 2.32], "Si100": [-3.0, -1.91, -0.59], "O235": [-1.39, -0.56, 3.48]}}, "change of HSE06's formation energy in a cell of twice the area, eV": 0.01, "higher_forms_without_the_electronic_search": {"r²SCAN": [{"eV_higher": 0.25, "net_spin_moment_mu_B": 0, "new_bonds_angstrom": {"Al127–H256": 1.66}, "broken_bonds_angstrom": {"O109–Al127": 2.46}}, {"eV_higher": 0.57, "net_spin_moment_mu_B": 0, "new_bonds_angstrom": {"Si95–H256": 1.49}, "broken_bonds_angstrom": {"Si95–Si101": 4.27, "Al132–O186": 2.41}}, {"eV_higher": 0.67, "net_spin_moment_mu_B": 0, "new_bonds_angstrom": {"Si90–H256": 1.73}}, {"eV_higher": 0.95, "net_spin_moment_mu_B": 0, "new_bonds_angstrom": {"Si95–H256": 1.53}, "broken_bonds_angstrom": {"Si86–Si95": 2.8}}, {"eV_higher": 1.01, "net_spin_moment_mu_B": 0, "new_bonds_angstrom": {"O112–H256": 1.03, "Al168–O186": 2.06}, "broken_bonds_angstrom": {"Si101–O112": 2.75, "Al132–O186": 2.49}}]}}], "agreement_of_the_functionals": {"formation_energies_of_one_sign": "3 of 3"}, "run_times": ["r²SCAN relaxation in our DFT code, 43 runs (255 to 256 atoms): 63 to 694 s each on 16 vCPUs (AMD EPYC, AMD EPYC 9755, Intel Xeon, Intel Xeon 6975P-C).", "search of the defect's forms with the learned potential PET-MAD, 2 runs (256 atoms): 450 to 555 s each on 16 vCPUs (AMD EPYC).", "r²SCAN single point with a search for lower states in our DFT code, 4 runs (255 to 256 atoms): 123 to 397 s each on 16 vCPUs (AMD EPYC, AMD EPYC 9755, Intel Xeon).", "r²SCAN rough single points on the proposed forms in our DFT code, 7 runs (256 atoms): 81 to 401 s each on 16 vCPUs (AMD EPYC, Intel Xeon).", "relaxations with a learned potential, and not DFT, 6 runs (256 atoms): 8 to 17 s each on one shared H100.", "HSE06 relaxation in our DFT code, 6 runs (255 to 256 atoms): 235 to 670 s each on 16 vCPUs (AMD EPYC, Intel Xeon).", "HSE06 single point with a search for lower states in our DFT code (255 atoms): 433 s on 32 vCPUs (AMD EPYC).", "HSE06 single point with a search for lower states in our DFT code, 5 runs (256 atoms): 32 to 37 s each on one H100.", "HISS single point with a search for lower states in our DFT code, 3 runs (256 atoms): 47 to 48 s each on one H100.", "HISS single point with a search for lower states in our DFT code (255 atoms): 512 s on 32 vCPUs (AMD EPYC).", "TASK single point with a search for lower states in our DFT code, 3 runs (256 atoms): 11 to 13 s each on one H100.", "TASK single point with a search for lower states in our DFT code (255 atoms): 87 s on 16 vCPUs (AMD EPYC).", "r²SCAN relaxation in our DFT code (255 atoms): 11 s on one H100.", "HSE06 relaxation in our DFT code (510 atoms): 31 s on one H200.", "HSE06 relaxation in our DFT code, 3 runs (511 atoms): 36 to 80 s each on one H100."]}